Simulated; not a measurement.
{"formula": "Pa3SiN6", "space_group": "Cmc2_1", "property": "band gap", "method": {"name": "HSE06, without phonons or spin–orbit coupling", "program": "dft", "known_error": "We have no test on such magnets, and in our tests on 44 magnetic insulators of 3d metals HSE06 missed the measured gap by 0.7 eV on average."}, "notes": ["Spin–orbit coupling, which is left out, splits the 5f bands of protactinium, and may change this gap markedly.", "HSE06 with spin–orbit coupling isn't set up here for magnets.", "Coordinates of k are in the reciprocal axes of the conventional cell.", "The remaining notes are on the crystal's structure and ground state.", "Few compounds of Pa have been made, so a missing competing phase is likelier than usual.", "The ground state's two gaps alone don't show whether spin–orbit coupling has inverted the bands.", "r²SCAN can choose the wrong magnetic order, or give one to a crystal that really has none."], "values": {"band_gap_eV": 0.76, "gap_type": "direct", "valence_top_at": "zone-boundary point k = (0.5, 0.5, 0)", "conduction_bottom_at": "zone-boundary point k = (0.5, 0.5, 0)", "least_direct_gap_eV": 0.76, "band_gap_with_spin_orbit_eV": null, "sizes_of_the_largest_moments_within_atomic_spheres_μB": {"Pa": 0.3}}, "structure": {"cell": {"a": 8.96, "b": 11.314, "c": 5.374}, "sites": [["Pa", "4a", 0, 0.107, 0], ["Pa", "8b", 0.1894, 0.3919, 0.033], ["Si", "4a", 0, 0.3047, 0.5805], ["N", "4a", 0, 0.2822, 0.2584], ["N", "4a", 0, 0.4509, 0.6867], ["N", "8b", 0.1496, 0.2371, 0.7415], ["N", "8b", 0.1579, 0.0122, 0.2703]], "relaxed_in": "r²SCAN", "starting_structure": "a calculated one from the Alexandria database"}, "ground_state": {"method": "r²SCAN", "program": "dft", "energy_above_hull_meV_per_atom": 70, "band_gap_eV": 0.14, "band_gap_with_spin_orbit_eV": 0.07, "magnetic_order": "ferromagnetic"}, "notes_on_the_results": {"notes": ["Both edges belong to the majority spin.", "The valence bands are as high at a point near k = (0.57, 0.01, 0), to within 0.01 eV."]}, "run_times": {"this_property": ["HSE06 single point with band energies, 4 runs (20 atoms, 36 k-points, spin-polarised): from 7.0 min (bands at 7 k-points) to 15 min (bands at 9 k-points) on 16 vCPUs (Intel Xeon), summing to 42 min.", "PBEsol+U single point, 2 runs (20 atoms, 12 k-points, spin-polarised): 29 to 60 s each on 4 vCPUs (Intel Xeon).", "PBEsol+U search for the lowest filling of the orbitals (20 atoms, 12 k-points, spin-polarised, light settings): 3.5 min on 4 vCPUs (Intel Xeon).", "Together these used 11 vCPU-hours."]}}